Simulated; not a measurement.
{"formula": "Sc2Se3", "space_group": "Fddd", "property": "point defect", "of": {"defect": "Se vacancy", "site": ["Se", "16e", 0.3704, 0.125, 0.125]}, "method": {"name": "HSE06 supercell at one k-point, with the atoms held where r²SCAN left them after a search in PBEsol, and corrected for its size", "program": "VASP 6.6.1, with our DFT code for the band gap and the permittivities, and pydefect 0.10.1 for the correction", "known_error": "Seven anion vacancies' levels were 0.5 eV from measured ones on average."}, "notes": ["A shallow level's depth isn't the hybrid's own, since the model takes its mass and permittivity from the study in r²SCAN."], "caution": "Some of these results are doubtful; see the notes after them.", "values": {"host_band_gap_eV": 1.46, "stable_charges": [2, 1, 0], "further_charges_may_be_stable": true, "transition_levels": [{"charges": "+2/+1", "above_valence_band_eV": 1.4, "below_conduction_band_eV": 0.06, "kind": "shallow donor"}, {"charges": "+1/0", "above_valence_band_eV": 1.44, "below_conduction_band_eV": 0.02, "kind": "shallow donor"}]}, "structure": {"origin_choice": 2, "cell": {"a": 7.724, "b": 10.88, "c": 23.077}, "sites": [["Sc", "16g", 0.125, 0.125, 0.042], ["Sc", "16g", 0.125, 0.125, 0.3762], ["Se", "16e", 0.3704, 0.125, 0.125], ["Se", "32h", 0.1198, 0.3722, 0.2066]], "relaxed_in": "r²SCAN", "starting_structure": "a calculated one from the Materials Project"}, "ground_state": {"method": "r²SCAN", "program": "our DFT code", "energy_above_hull_meV_per_atom": 0, "magnetic_order": "none"}, "notes_on_the_results": {"notes": ["Charges from +2 to 0 were calculated, in a supercell of 60 atoms whose images lie 10.9 Å apart. There, at one mean-value k-point, away from Γ, VASP relaxed six defect structures with PBEsol, and then, with r²SCAN, the best at each charge that the defect held. A relaxation stops, often at its first step in the second functional, once it is predicted to gain under 4 meV more in the first or 8 meV in the second, and that gain is counted. One that runs out of steps may have up to 50 meV left. The size correction (after Kumagai and Oba) uses a static permittivity of 21 to 22 by axis. Of two sites it is on the one that is lowest at a charge of +2, by 0.04 eV in PBEsol. Its other charges were started only there, and on another site its levels may differ.", "VASP then ran HSE06 on two of the defect's structures and on the perfect cell, with the atoms held. Those are the states that were stable in r²SCAN or might become so, and the hybrid hasn't tested any other charge. The valence-band top is the perfect cell's highest level, moved by r²SCAN's step from its k-point to the true top, and the gap of 1.5 eV is HSE06's by our DFT code.", "As the Fermi level rises through the gap, the defect's charge goes from +2 to +1, then 0. (+2/+1) is shallow: no deeper state of its electron was found, and a hydrogen-like model with a calculated band mass of 0.52 free-electron masses binds it by roughly 0.063 eV. (+1/0) is shallow: no deeper state of its electron was found, and a hydrogen-like model with a calculated band mass of 0.52 free-electron masses binds it by roughly 0.016 eV. No negative state was found to be stable in the gap.", "Counting from the valence-band top, the study from r²SCAN's energies, in the same gap, has (+2/+1) shallow, about 0.063 eV from the conduction-band bottom by a hydrogen-like model; (+1/0) shallow, about 0.016 eV from the conduction-band bottom by a hydrogen-like model.", "At a charge of +2, its 4 nearest Sc (at first 2.69 to 2.72 Å away) move about 0.3 Å outwards.", "In HSE06 some of the charge is in a band at a charge of +1, so that state is left out.", "No run was made at a negative charge, since the search stops where PBEsol shows no level of the defect's own for more electrons, so such a state isn't ruled out.", "These further numbers aren't settled. A state at a charge of +1 isn't counted, since some of the charge is in a band. If it is counted, then by HSE06's own states, at +2 and +1, (+2/+1) lies 0.09 eV inside the conduction band. The energy of so spread an electron depends on the cell. At its one k-point, the perfect crystal's lowest empty level lies 0.36 eV above the conduction-band bottom, and the electron gains up to 0.09 eV by exchange with itself.", "The remaining notes are on the crystal's structure and ground state.", "At its size, the gap in r²SCAN is typically 20 to 40% too narrow, by our tests, and can be under half the real one."]}, "run_times": {"this_property": ["Our DFT code, r²SCAN single point (20 atoms, 25 k-points): 17 s on 4 vCPUs (Intel Xeon Platinum 8488C).", "Our DFT code, HSE06 single point (20 atoms, 32 k-points): 48 min on 32 vCPUs (AMD EPYC).", "Our DFT code, r²SCAN single point with band energies (20 atoms, 63 k-points, bands at 4 k-points): 27 s on 4 vCPUs (AMD EPYC).", "Our DFT code, r²SCAN DFPT Γ-point phonons, permittivity and Born charges with their ground state (20 atoms, 48 k-points, further k-points of its own for the field's response): 8 s on one H100 GPU.", "pydefect, finite-size charge corrections, 7 runs: 2 to 3 s each on 4 vCPUs, summing to 15 s.", "Its runs, timed or not, include those on the perfect crystal, and the semilocal search for the defect's structures."]}}